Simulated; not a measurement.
{"formula": "Ag3NbTe2S2", "space_group": "Cmm2", "property": "infrared spectrum", "method": {"name": "r²SCAN+rVV10, from the harmonic vibrations at Γ and the Born charges, with the response to a field in r²SCAN", "program": "dft", "known_error": "In our tests of r²SCAN on 200 measured infrared and Raman lines of 41 crystals, half of the frequencies were within 1.6% and nine in ten within 7%, soft ones worst, but no intensity was compared with a measurement."}, "notes": ["By symmetry, the optical modes are 3A2, seen in Raman spectra alone; and 6A1 + 6B1 + 6B2, seen in both Raman and infrared spectra.", "Only a few kinds of bond are examined in naming a mode's motion, so it may also stretch others.", "The lines are at their harmonic, transverse frequencies. Stability away from Γ wasn't calculated. Intensities are areas, averaged over directions and for a mole of the formula as it's written. A relative one has the largest as 100, and is null where symmetry forbids the line. Brackets give the direction of the field that is absorbed. Only the main shares of the kinetic energy are given.", "The values leave out spin–orbit coupling.", "The remaining notes are on the crystal's structure and ground state.", "r²SCAN+rVV10 puts Cu's and Ag's filled d levels too high, so such a compound's gap is typically 0.6 to 1.1 eV too narrow, and can close."], "structure": {"cell": {"a": 8.4, "b": 9.036, "c": 6.126}, "sites": [["Ag", "2a", 0, 0, 0], ["Ag", "4c", 0.25, 0.25, 0.4954], ["Nb", "2a", 0, 0, 0.4981], ["Te", "4d", 0.267, 0, 0.7504], ["S", "4e", 0, 0.2091, 0.2779]], "relaxed_in": "r²SCAN+rVV10", "starting_structure": "a calculated one from the Open Quantum Materials Database"}, "values": {"infrared_active_lines": 18, "strongest_line_cm-1": 390, "its_intensity_km_per_mol": 205, "total_intensity_km_per_mol": 425, "highest_polar_longitudinal_frequency_cm-1": 399, "lines": [{"frequency_cm-1": 36, "symmetry": "B1 (∥ a)", "relative_intensity": 0, "raman_active": true, "kinetic_energy": "Ag 61%, Te 35%"}, {"frequency_cm-1": 40, "symmetry": "A2", "relative_intensity": null, "raman_active": true, "kinetic_energy": "Ag 70%, Te 25%"}, {"frequency_cm-1": 41, "symmetry": "B2 (∥ b)", "relative_intensity": 0, "raman_active": true, "kinetic_energy": "Ag 84%"}, {"frequency_cm-1": 95, "symmetry": "B1 (∥ a)", "relative_intensity": 2, "raman_active": true, "kinetic_energy": "Ag 76%, Te 21%"}, {"frequency_cm-1": 101, "symmetry": "A1 (∥ c)", "relative_intensity": 1, "raman_active": true, "kinetic_energy": "Ag 81%, Te 18%"}, {"frequency_cm-1": 101, "symmetry": "B2 (∥ b)", "relative_intensity": 0, "raman_active": true, "kinetic_energy": "Ag 85%"}, {"frequency_cm-1": 116, "symmetry": "A1 (∥ c)", "relative_intensity": 3, "raman_active": true, "kinetic_energy": "Te 39%, Ag 34%, Nb 22%"}, {"frequency_cm-1": 116, "symmetry": "B1 (∥ a)", "relative_intensity": 1, "raman_active": true, "kinetic_energy": "Ag 50%, Te 33%, Nb 17%"}, {"frequency_cm-1": 125, "symmetry": "B2 (∥ b)", "relative_intensity": 6, "raman_active": true, "kinetic_energy": "Ag 43%, Nb 35%, S 22%"}, {"frequency_cm-1": 136, "symmetry": "A2", "relative_intensity": null, "raman_active": true, "kinetic_energy": "Te 74%, Ag 26%"}, {"frequency_cm-1": 145, "symmetry": "A1 (∥ c)", "relative_intensity": 0, "raman_active": true, "kinetic_energy": "Te 67%, Ag 30%"}, {"frequency_cm-1": 146, "symmetry": "B2 (∥ b)", "relative_intensity": 0, "raman_active": true, "kinetic_energy": "Te 56%, Ag 32%"}, {"frequency_cm-1": 150, "symmetry": "B1 (∥ a)", "relative_intensity": 0, "raman_active": true, "kinetic_energy": "Te 50%, Ag 50%"}, {"frequency_cm-1": 205, "symmetry": "A1 (∥ c)", "relative_intensity": 1, "raman_active": true, "kinetic_energy": "Te 41%, Nb 38%"}, {"frequency_cm-1": 225, "symmetry": "B1 (∥ a)", "relative_intensity": 9, "raman_active": true, "kinetic_energy": "Nb 38%, S 25%, Te 23%"}, {"frequency_cm-1": 234, "symmetry": "B2 (∥ b)", "relative_intensity": 0, "raman_active": true, "kinetic_energy": "S 88%"}, {"frequency_cm-1": 249, "symmetry": "A2", "relative_intensity": null, "raman_active": true, "kinetic_energy": "S 96%"}, {"frequency_cm-1": 264, "symmetry": "B1 (∥ a)", "relative_intensity": 16, "raman_active": true, "kinetic_energy": "S 60%, Nb 31%"}, {"frequency_cm-1": 269, "symmetry": "A1 (∥ c)", "relative_intensity": 5, "raman_active": true, "kinetic_energy": "S 90%"}, {"frequency_cm-1": 390, "symmetry": "B2 (∥ b)", "relative_intensity": 100, "raman_active": true, "kinetic_energy": "S 66%, Nb 33%", "motion": "stretches Nb–S"}, {"frequency_cm-1": 390, "symmetry": "A1 (∥ c)", "relative_intensity": 62, "raman_active": true, "kinetic_energy": "S 80%, Nb 19%", "motion": "stretches Nb–S"}]}, "ground_state": {"method": "r²SCAN+rVV10", "program": "dft", "energy_above_hull_meV_per_atom": 137, "magnetic_order": "none"}, "notes_on_the_results": {"notes": ["The Born charges, as means over directions and each element's atoms, are 0.39 for Ag, 1.73 for Nb, −0.53 for Te and −0.93 for S. A line's dipole needn't follow from the mean Born charges, since their principal values run from −1.51 to 0.03 for Te and from −2.10 to −0.27 for S."]}, "run_times": {"this_property": ["r²SCAN+rVV10 finite-difference Γ-point phonons with their ground state (8 atoms, 105 k-points): 1.8 min on 16 vCPUs (Intel Xeon).", "r²SCAN DFPT permittivity and Born charges with their ground state (8 atoms, 105 k-points, further k-points of its own for the field's response): 25 s on 16 vCPUs (AMD EPYC).", "Together these used 35 vCPU-minutes."]}}